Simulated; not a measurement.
{"formula": "Ti4GeSb2", "space_group": "I4/mcm", "property": "relaxed structure and formation energy", "method": {"name": "r²SCAN", "program": "dft", "known_error": "On compounds other than oxides and halides in our tests, it missed measured formation enthalpies by 0.06 eV per atom and volumes by 1.6% on average. Its competing phases and elements may have used any of our builds. Put on one zero, their energies agreed within 0.13 meV per atom in nine of ten, but about one magnetic run in fifty ended in another state."}, "notes": ["A learned potential took the relaxation's first steps, and DFT finished it. No distortion of lower symmetry was looked for, except any that an order of spins or orbitals brings, so the crystal may be unstable against one.", "The values with spin–orbit coupling rest on a further run, with no atom moved and the spins started along c. All the others leave it out.", "The hull is built from a list of measured and predicted phases of these elements, in the same method. Most of those were relaxed by a learned potential and then loosely by DFT, which in a few left the potential's cell as it was.", "In our tests the cohesive energies of 22 transition metals missed by 0.4 eV per atom on average, and a compound carries its elements' errors in proportion.", "The states at the Fermi level are averaged over about 0.1 eV.", "The formation energy is relative to ω-Ti (lower in r²SCAN than its usual form), diamond Ge and rhombohedral Sb.", "Our list of phases has no other structure of this formula, so none was compared."], "caution": "Some of these results are doubtful; see the notes after them.", "structure": {"cell": {"a": 10.334, "c": 4.987}, "sites": [["Ti", "16k", 0.0833, 0.2097, 0], ["Ge", "4a", 0, 0, 0.25], ["Sb", "8h", 0.1462, 0.6462, 0]], "relaxed_in": "r²SCAN", "before_relaxation": {"source": "a calculated one, made by putting other elements into a structure from the Materials Project or the Crystallography Open Database and relaxing it with the learned potential PET-OMat", "space_group": "I4/mcm", "cell": {"a": 10.371, "c": 4.96}, "sites": [["Ti", "16k", 0.0857, 0.2089, 0], ["Ge", "4a", 0, 0, 0.25], ["Sb", "8h", 0.1426, 0.6426, 0]]}}, "values": {"formation_energy_eV_per_atom": -0.609, "energy_above_hull_meV_per_atom": 39, "cohesive_energy_eV_per_atom": 4.57, "band_gap_eV": 0.0, "states_at_fermi_level_per_eV_per_atom": 0.77, "unenhanced_sommerfeld_coefficient_mJ_per_K2_per_mol_of_atoms": 1.82, "density_g_per_cm3": 6.33, "volume_Å3_per_atom": 19.02, "magnetic_order": "antiferromagnetic", "kind_of_order_is_decided_in_this_method": false, "net_moment_μB_per_formula_unit": 0.0, "formation_energy_with_spin_orbit_eV_per_atom": -0.608, "band_gap_with_spin_orbit_eV": 0.0, "states_at_fermi_level_with_spin_orbit_per_eV_per_atom": 0.77, "dimensions_of_bonding": 3, "is_polar": false, "nearest_neighbours_Å": {"Ge–Ge": 2.49, "Ti–Ge": 2.64, "Ti–Sb": 2.8}, "neighbours": {"Ti": "2 Ge at 2.64 Å, 4 Sb (1 at 2.80, 1 at 2.87 and 2 at 2.98 Å) and 7 Ti at 3.02 to 3.30 Å", "Ge": "2 Ge at 2.49 Å and 8 Ti at 2.64 Å", "Sb": "8 Ti (2 at 2.80, 2 at 2.87 and 4 at 2.98 Å)"}, "shortest_distances_of_other_pairs_Å": {"Sb–Sb": 3.92}, "lowest_mixture_of_other_formulas": [{"formula": "Ti5GeSb3", "space_group": "P6_3/mcm", "share_of_atoms": 0.686, "formation_energy_eV_per_atom": -0.631, "structure_is_by_analogy": true}, {"formula": "Ti10GeSb6", "space_group": "P-31m", "share_of_atoms": 0.162, "formation_energy_eV_per_atom": -0.622, "structure_is_from": "Alexandria"}, {"formula": "Ti5Ge3", "space_group": "P6_3/mcm", "share_of_atoms": 0.152, "formation_energy_eV_per_atom": -0.75, "structure_is_from": "the Materials Project"}], "energy_above_that_mixture_meV_per_atom": 39}, "notes_on_the_results": {"notes": ["The magnetic order is undecided, since the lowest states are too close to rank with confidence. DFT often gives a metal weak moments that the real one lacks, so this one's may not be real."]}, "run_times": {"relaxation_and_ground_state": ["The learned potential PET-MAD, first guess at the structure, which DFT may not use (14 atoms): 23 s on 4 vCPUs (AMD EPYC).", "r²SCAN single point, 30 runs: from 17 s (14 atoms, 160 k-points, light settings) to 7.1 min (14 atoms, 160 k-points, spin-polarised, light settings) on 4 vCPUs, summing to 59 min.", "r²SCAN single point, 9 runs (14 atoms, 160 k-points, spin-polarised, light settings): 11 s to 4.8 min each on 16 vCPUs, summing to 8.6 min.", "r²SCAN relaxation, 4 runs (spin-polarised): from 43 s (14 atoms, 160 k-points, 5 steps) to 3.7 min (14 atoms, 160 k-points, 4 steps) on 4 vCPUs, summing to 7.7 min.", "r²SCAN relaxation (14 atoms, 160 k-points, spin-polarised, 4 steps): 5 s on one H100 GPU.", "r²SCAN single point with band energies (14 atoms, 320 k-points, bands at 186 k-points, spin-polarised): 6.0 min on 4 vCPUs (Intel Xeon Platinum 8375C).", "r²SCAN single point with density of states (14 atoms, 81 k-points, 648-point k-mesh for the density of states, spin-polarised): 6 s on one H100 GPU.", "r²SCAN+SOC single point with density of states (14 atoms, 81 k-points, 648-point k-mesh for the density of states): 7 s on one H100 GPU.", "Together these used 7.1 vCPU-hours and 18 s of an H100."]}}